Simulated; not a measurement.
{"formula": "Na3Li3Ti2F12", "space_group": "P-1", "property": "orbital make-up of the electronic states", "method": {"name": "r²SCAN+U (U = 1.4 eV on Ti), with Löwdin's projections of the states", "program": "our DFT code", "known_error": "In our tests on eleven compounds of Cr to Ni, VASP's U, which acts on other orbitals than our DFT code's, gave the d states 1 to 9 points more of the valence edge, in one made the lowest empty state another band's, and moved the d states' centre up by up to 0.4 eV and the anion's p down by up to 0.6 in the five where those were compared, while another choice of orbitals often changes a share by 10 to 60% of itself."}, "notes": ["Our DFT code projects the states on free atoms' orbitals, made orthogonal by Löwdin's method, and our own script averages over energy, so counts and shares are approximate.", "A shell's centre is the mean energy of the middle 80% of its filled states, over all its element's atoms, and its marks are the means around their 10% and 90% points. Its count includes its share of the bonds, so a formally empty shell has one too.", "What a shell has below the lowest energy that is counted, as in the 2s bands of N, O and F, is left out, so its count can be short.", "Energies are from the valence-band top, and states are counted down to −12 eV. A shell may have gaps between its marks, so its centre is a mean and needn't be a level. Weight in a distant band can pull a mark far out, and the centre too.", "The U lowers the filled states of the shell that it acts on and raises the empty ones, so these figures depend on its size.", "The shares of the highest filled and the lowest empty state are means over any states that are degenerate with them. Those within 0.3 eV can differ, since a flatter band nearby can outweigh that state.", "The rest of the states lies in shells that aren't named, such as most elements' outer s, or in no orbital, as between the atoms. Most metals' empty p shells aren't projected on, so their neighbours' counts and shares take in part of that weight.", "The remaining notes are on the crystal's structure and ground state.", "In our tests on five chlorides and bromides, the gap in r²SCAN with a U was up to 1.5 eV too narrow. We have tested no fluoride, whose gap may be several eV too narrow.", "r²SCAN+U can choose the wrong magnetic order, or give one to a crystal that really has none.", "A U can give moments to a compound with one d electron that really has none, as it does the metal SrVO₃, and VO₂, whose ions really pair.", "With a U, an order of the d orbitals can distort a crystal far more than it really does."], "caution": "The crystal's structure or ground state is in some doubt; see the notes after the results.", "structure": {"cell": {"a": 10.706, "b": 10.715, "c": 10.736, "alpha": 109.51, "beta": 109.24, "gamma": 109.44}, "sites": [["Na", "2i", 0.1228, 0.3724, 0.2454], ["Na", "2i", 0.1263, 0.7501, 0.3713], ["Na", "2i", 0.2477, 0.1233, 0.3736], ["Na", "2i", 0.2482, 0.6235, 0.8713], ["Na", "2i", 0.3746, 0.124, 0.7511], ["Na", "2i", 0.3758, 0.2526, 0.1257], ["Li", "2i", 0.1237, 0.8751, 0.7514], ["Li", "2i", 0.1258, 0.2505, 0.8747], ["Li", "2i", 0.2499, 0.3746, 0.6262], ["Li", "2i", 0.2506, 0.8742, 0.1252], ["Li", "2i", 0.3734, 0.6241, 0.2502], ["Li", "2i", 0.3762, 0.7527, 0.6264], ["Ti", "1a", 0, 0, 0], ["Ti", "1b", 0, 0, 0.5], ["Ti", "1c", 0, 0.5, 0], ["Ti", "1d", 0.5, 0, 0], ["Ti", "1e", 0.5, 0.5, 0], ["Ti", "1f", 0.5, 0, 0.5], ["Ti", "1g", 0, 0.5, 0.5], ["Ti", "1h", 0.5, 0.5, 0.5], ["F", "2i", 0.0223, 0.9005, 0.3205], ["F", "2i", 0.0265, 0.1194, 0.2031], ["F", "2i", 0.0818, 0.6788, 0.7029], ["F", "2i", 0.0867, 0.4088, 0.8856], ["F", "2i", 0.0929, 0.4145, 0.6168], ["F", "2i", 0.0975, 0.6769, 0.979], ["F", "2i", 0.1153, 0.9211, 0.5974], ["F", "2i", 0.1199, 0.2029, 0.0227], ["F", "2i", 0.1771, 0.5985, 0.4816], ["F", "2i", 0.1782, 0.5834, 0.2032], ["F", "2i", 0.1954, 0.0185, 0.1147], ["F", "2i", 0.2033, 0.1778, 0.5811], ["F", "2i", 0.2991, 0.9196, 0.3208], ["F", "2i", 0.3024, 0.3862, 0.4797], ["F", "2i", 0.3196, 0.0224, 0.9034], ["F", "2i", 0.3231, 0.2999, 0.9164], ["F", "2i", 0.3788, 0.9054, 0.5829], ["F", "2i", 0.3798, 0.4776, 0.3006], ["F", "2i", 0.4023, 0.8784, 0.0789], ["F", "2i", 0.4031, 0.5241, 0.8211], ["F", "2i", 0.4181, 0.8025, 0.8237], ["F", "2i", 0.4222, 0.6194, 0.0997], ["F", "2i", 0.476, 0.296, 0.3796], ["F", "2i", 0.4816, 0.1765, 0.5972]], "relaxed_in": "r²SCAN+U (U = 1.4 eV on Ti)", "starting_structure": "a calculated one from the Materials Project"}, "values": {"filled_shells": {"Ti 3d": {"electrons_per_atom": 1.9, "centre_eV": -3.7, "lower_mark_eV": -6.9, "upper_mark_eV": 0.0}, "F 2p": {"electrons_per_atom": 5.7, "centre_eV": -5.71, "lower_mark_eV": -6.8, "upper_mark_eV": -4.8}}, "shares_within_0.3_eV_of_the_valence_band_top_percent": {"Ti 3d": 84, "F 2p": 14, "the rest": 2}, "shares_within_0.3_eV_of_the_conduction_band_bottom_percent": {"Ti 3d": 89, "F 2p": 9, "the rest": 2}, "shares_of_the_highest_filled_state_percent": {"Ti 3d": 84, "F 2p": 15, "the rest": 2}, "shares_of_the_lowest_empty_state_percent": {"Ti 3d": 87, "F 2p": 8, "the rest": 6}, "other_spins_edge_below_the_valence_band_top_eV": 4.56, "other_spins_edge_above_the_conduction_band_bottom_eV": 0.65, "top_and_bottom_have_opposite_spins": false}, "ground_state": {"method": "r²SCAN+U", "program": "our DFT code", "energy_above_hull_meV_per_atom": 0, "magnetic_order": "ferromagnetic", "kind_of_order_is_decided_in_this_method": false}, "notes_on_the_results": {"notes": ["The remaining notes are on the crystal's structure and ground state.", "The crystal's structure is within 0.1 Å of space group Ia-3d.", "The crystal's relaxation began in space group Ia-3d with 80 atoms in the primitive cell, and didn't keep that symmetry.", "The magnetic order is undecided, since the lowest states are too close to rank with confidence.", "The electrons with a U may settle in several states, and this is the lowest that a search found in this cell."]}, "run_times": {"this_property": ["Our DFT code, r²SCAN+U single point with density of states (80 atoms, 3×3×3 k-mesh, 7×7×7 k-mesh for the density of states, spin-polarised): 37 min on 16 vCPUs (Intel Xeon)."]}}